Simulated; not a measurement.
{"formula": "NiRh2IrAl4", "space_group": "R-3m", "property": "relaxed structure and formation energy", "method": {"name": "r²SCAN", "program": "dft", "known_error": "On magnetic metals in our tests, it missed measured formation enthalpies by 0.08 eV per atom and volumes by 2% on average. Its competing phases and elements may have used any of our builds. Put on one zero, their energies agreed within 0.13 meV per atom in nine of ten, but about one magnetic run in fifty ended in another state."}, "notes": ["A learned potential took the relaxation's first steps, and DFT finished it. No distortion of lower symmetry was looked for, except any that an order of spins or orbitals brings, so the crystal may be unstable against one.", "The values with spin–orbit coupling rest on a further run, with no atom moved and the spins started along c. All the others leave it out.", "The hull is built from a list of measured and predicted phases of these elements, in the same method. Most of those were relaxed by a learned potential and then loosely by DFT, which in a few left the potential's cell as it was.", "In our tests the cohesive energies of 22 transition metals missed by 0.4 eV per atom on average, and a compound carries its elements' errors in proportion.", "The states at the Fermi level are averaged over about 0.1 eV.", "A label such as Al1 counts that element's sites, in the structure's order.", "The formation energy is relative to ferromagnetic fcc Ni, fcc Rh, fcc Ir and fcc Al.", "Our list of phases has no other structure of this formula, so none was compared.", "r²SCAN can give a metal moments that are too large, or that the real one lacks, and can choose the wrong order."], "structure": {"cell": {"a": 4.19, "c": 20.545}, "sites": [["Ni", "3a", 0, 0, 0], ["Rh", "6c", 0, 0, 0.2507], ["Ir", "3b", 0, 0, 0.5], ["Al", "6c", 0, 0, 0.1234], ["Al", "6c", 0, 0, 0.3736]], "relaxed_in": "r²SCAN", "before_relaxation": {"source": "a calculated one from the Alexandria database", "space_group": "R-3m", "cell": {"a": 4.23, "c": 20.698}, "sites": [["Ni", "3a", 0, 0, 0], ["Rh", "6c", 0, 0, 0.2509], ["Ir", "3b", 0, 0, 0.5], ["Al", "6c", 0, 0, 0.1234], ["Al", "6c", 0, 0, 0.3738]]}}, "values": {"formation_energy_eV_per_atom": -0.975, "energy_above_hull_meV_per_atom": 39, "cohesive_energy_eV_per_atom": 5.6, "band_gap_eV": 0.0, "states_at_fermi_level_per_eV_per_atom": 0.31, "unenhanced_sommerfeld_coefficient_mJ_per_K2_per_mol_of_atoms": 0.72, "density_g_per_cm3": 9.0, "volume_Å3_per_atom": 13.02, "magnetic_order": "ferromagnetic", "kind_of_order_is_decided_in_this_method": true, "net_moment_μB_per_formula_unit": 1.14, "formation_energy_with_spin_orbit_eV_per_atom": -0.965, "band_gap_with_spin_orbit_eV": 0.0, "states_at_fermi_level_with_spin_orbit_per_eV_per_atom": 0.31, "dimensions_of_bonding": 3, "is_polar": false, "nearest_neighbours_Å": {"Rh–Al": 2.52, "Ni–Al": 2.54, "Ir–Al": 2.58}, "neighbours": {"Ni": "8 Al (2 at 2.54 and 6 at 2.56 Å) and 6 Rh at 2.96 Å", "Rh": "8 Al at 2.52 to 2.61 Å, 3 Ni at 2.96 Å and 3 Ir at 2.97 Å", "Ir": "8 Al (6 at 2.58 and 2 at 2.60 Å) and 6 Rh at 2.97 Å", "Al1": "1 Ni at 2.54 Å, 4 Rh (3 at 2.56 and 1 at 2.61 Å), 3 Ir at 2.58 Å and 6 Al (3 at 2.96 and 3 at 3.00 Å)", "Al2": "4 Rh (1 at 2.52 and 3 at 2.57 Å), 3 Ni at 2.56 Å, 1 Ir at 2.60 Å and 6 Al (3 at 2.93 and 3 at 2.96 Å)"}, "lowest_mixture_of_other_formulas": [{"formula": "RhIrAl2", "space_group": "Fm-3m", "share_of_atoms": 0.5, "formation_energy_eV_per_atom": -1.107, "structure_is_from": "the Materials Project"}, {"formula": "NiAl", "space_group": "Pm-3m", "share_of_atoms": 0.25, "formation_energy_eV_per_atom": -0.676, "structure_is_from": "the Materials Project"}, {"formula": "RhAl", "space_group": "Pm-3m", "share_of_atoms": 0.25, "formation_energy_eV_per_atom": -1.167, "structure_is_from": "the Materials Project"}], "energy_above_that_mixture_meV_per_atom": 39}, "run_times": {"relaxation_and_ground_state": ["The learned potential PET-OMat, first guess at the structure, which DFT may not use (8 atoms): 8 s on 4 vCPUs (Intel Xeon).", "r²SCAN single point, 11 runs: from 8 s (8 atoms, 108 k-points, spin-polarised) to 23 s (16 atoms, 169 k-points, spin-polarised, light settings) on 4 vCPUs (Intel Xeon), summing to 2.5 min.", "r²SCAN single point, 6 runs (spin-polarised): from 9 s (16 atoms, 432 k-points) to 49 s (32 atoms, 108 k-points, light settings) on 16 vCPUs, summing to 2.4 min.", "r²SCAN relaxation (8 atoms, 392 k-points, spin-polarised, 4 steps): 7 s on 16 vCPUs (Intel Xeon).", "r²SCAN single point with band energies (8 atoms, 864 k-points, bands at 213 k-points, spin-polarised): 19 s on 16 vCPUs (Intel Xeon).", "r²SCAN single point with density of states (8 atoms, 196 k-points, 1,568-point k-mesh for the density of states, spin-polarised): 7 s on 16 vCPUs (Intel Xeon).", "r²SCAN+SOC single point with density of states (8 atoms, 196 k-points, 1,568-point k-mesh for the density of states): 14 s on 16 vCPUs (AMD EPYC).", "Together these used 61 vCPU-minutes."]}}